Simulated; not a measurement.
{"property": "how strain changes a point defect's energies", "host": "L1₂ Al3Sc", "formula": "Al3Sc", "defect": "Ir on a site of Al", "symbol": "Ir_Al", "method": "Plane-wave PAW DFT, in a supercell of 108 sites with 6×6×6 k-points, Methfessel–Paxton smearing of 0.2 eV and the defect's own symmetry, at 0 K and without vibrations, dispersion or spin–orbit coupling. It started on that site and was rattled and relaxed, and no other site was searched. PBEsol relaxed the atoms to 0.005 eV/Å without strain, and to 0.01 at each strain of the series. r²SCAN and RPBE each moved the atoms again, without strain. Each method has its own lattice and elastic constants, and its cutoff's middle is 390 eV in PBEsol, 570 eV in r²SCAN and 390 eV in RPBE. Each relaxed cell was searched for lower electronic states of that symmetry. A strained one starts from the unstrained structure and magnetic order, so another form may come lower under strain. Dipoles come from the stress less the perfect supercell's, averaged over the defect's own symmetry.", "known_error": "On about 4×4×4 k-points the main method (PBEsol, or RPBE in Fe, Co and Ni) missed 63 measured volumes of solutes and vacancies in elemental metals by just over 25% of their mean size on average, with every clear sign right, which narrowly fails a mark that was set beforehand. It was worst in iron and for both vacancies that were checked, whose contractions came out about twice the measured ones. No compound was checked. The series' departures from straight lines depend on the k-mesh, and are unsure.", "definitions": "Strain and stress are positive in tension. The conventional cell's a lies along x and its b in the plane of x and y, and tensors are listed as xx, yy, zz, yz, xz and xy. The elastic dipole is minus the formation energy's slope in the strain, with the atoms' chemical potentials fixed. The relaxation volume is that energy's slope in the pressure, where 1 Å³ is 6.24 meV/GPa. It's the crystal's change of volume at a fixed number of sites. An atom's listed neighbours are only its nearest, and may leave out bonds that are over about a tenth longer. Under biaxial strain the crystal is a film on the named plane with a free face, and under uniaxial stress a bar along the named direction with free sides, both by linear elasticity. Slopes are for the printed orientation under each equivalent plane or direction. The series takes at each sign the one that lowers the energy most, as if the defect could turn.", "notes": [], "host_crystal": {"space_group": "Pm-3m", "a_b_c_Å": {"PBEsol": [4.071, 4.071, 4.071], "r²SCAN": [4.086, 4.086, 4.086], "RPBE": [4.138, 4.138, 4.138]}, "volume_per_atom_Å3": {"PBEsol": 16.87, "r²SCAN": 17.06, "RPBE": 17.71}, "bulk_modulus_GPa": {"PBEsol": 92, "r²SCAN": 94, "RPBE": 83}, "elastic_constants_in_PBEsol_GPa": {"C11": 192, "C12": 42, "C44": 78}}, "structure_in_PBEsol": {"point_group_within_0.04_Å": "4/mmm", "in_words": "One Ir has 8 Al at 2.75 Å and 4 Sc at 2.94 Å, and lies on a site of Al, which in the perfect crystal has 12 neighbours at a mean 2.88 Å.", "nearest_atoms_Å": ["Ir 0.00 0.00 0.00", "Al 1.94 -1.95 0.00", "Al 1.94 0.00 -1.95", "Al 1.94 0.00 1.95", "Al -1.94 -1.95 0.00", "Al -1.94 0.00 -1.95", "Al 1.94 1.95 0.00", "Al -1.94 0.00 1.95", "Al -1.94 1.95 0.00", "Sc 0.00 -2.08 -2.08", "Sc 0.00 -2.08 2.08", "Sc 0.00 2.08 -2.08", "Sc 0.00 2.08 2.08"]}, "Bader_charges_and_volumes_in_PBEsol": "Ir -3.17 e and 30.3 Å³; the perfect host's Al -0.36 e and 18.4 Å³; the perfect host's Sc +1.09 e and 12.2 Å³", "elastic_dipole_eV": {"PBEsol": [-4.0, -1.3, -1.3, 0.0, 0.0, 0.0], "r²SCAN": [-3.8, -1.3, -1.3, 0.0, 0.0, 0.0], "RPBE": [-3.8, -1.2, -1.2, 0.0, 0.0, 0.0]}, "relaxation_volume_Å3": {"PBEsol": -3.8, "r²SCAN": -3.6, "RPBE": -4.0}, "slopes_of_the_formation_energy": {"meV_per_%_of_biaxial_strain": {"(0 0 1), (0 1 0)": {"PBEsol": 47, "r²SCAN": 45, "RPBE": 45}, "(1 0 0)": {"PBEsol": 8, "r²SCAN": 10, "RPBE": 8}}, "meV_per_%_of_strain_under_uniaxial_stress": {"[1 0 0]": {"PBEsol": 35, "r²SCAN": 33, "RPBE": 33}, "[0 1 0], [0 0 1]": {"PBEsol": 3, "r²SCAN": 4, "RPBE": 3}}}, "agreement_of_the_methods": "Each of the defect's volumes and slopes has 3 methods. Of the 4 that aren't close to zero, they agree on every sign, and their range is a median 8% of the largest size.", "series_in_PBEsol": {"hydrostatic_pressure": {"volume_change_%": [-1.5, 0.0, 1.5], "pressure_GPa": [1.42, 0.0, -1.33], "defect": {"change_in_formation_energy_meV": [-32, 0, 34], "mean_distance_from_Ir_to_its_8_nearest_Al_Å": [2.738, 2.747, 2.755]}}, "biaxial_strain_on_(0 0 1)_unless_another_is_named": {"strain_%": [-2.0, -1.0, 0.0, 1.0, 2.0], "stress_GPa": [-4.75, -2.26, 0.0, 2.05, 3.88], "volume_change_per_unit_strain": 1.56, "defect": {"plane": ["(0 0 1)", "(0 0 1)", null, "(1 0 0)", "(1 0 0)"], "change_in_formation_energy_meV": [-99, -48, 0, 6, 10], "mean_distance_from_Ir_to_its_8_nearest_Al_Å": [2.718, 2.732, 2.747, 2.743, 2.739]}}, "uniaxial_stress_along_[1 0 0]_unless_another_is_named": {"strain_%": [-1.0, 0.0, 1.0], "stress_GPa": [-1.79, 0.0, 1.74], "volume_change_per_unit_strain": 0.64, "defect": {"direction": ["[1 0 0]", null, "[0 1 0]"], "change_in_formation_energy_meV": [-37, 0, 2], "mean_distance_from_Ir_to_its_8_nearest_Al_Å": [2.733, 2.747, 2.745]}}}, "run_times": ["PBEsol relaxation, in the DFT code (108 atoms): 13 s on 32 vCPUs (AMD EPYC).", "PBEsol relaxation and search for lower states of the perfect supercell, in the DFT code (108 atoms): 32 s on 32 vCPUs (AMD EPYC).", "PBEsol relaxation and search for lower states, in the DFT code (108 atoms): 269 s on 32 vCPUs (AMD EPYC 9755).", "PBEsol relaxations and searches for lower states under strain of the perfect supercell, in the DFT code, 5 runs (108 atoms): 64 to 221 s each on 32 vCPUs (AMD EPYC).", "PBEsol relaxations and searches for lower states under strain, in the DFT code, 3 runs (108 atoms): 421 to 878 s each on 32 vCPUs (AMD EPYC 9755, Intel Xeon).", "r²SCAN relaxation and search for lower states of the perfect supercell, in the DFT code (108 atoms): 53 s on 32 vCPUs (AMD EPYC).", "r²SCAN relaxation and search for lower states, in the DFT code (108 atoms): 523 s on 32 vCPUs (Intel Xeon).", "RPBE relaxation and search for lower states of the perfect supercell, in the DFT code (108 atoms): 46 s on 32 vCPUs (AMD EPYC).", "RPBE relaxation and search for lower states, in the DFT code (108 atoms): 264 s on 32 vCPUs (Intel Xeon)."]}